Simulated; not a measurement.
{"formula": "ZrMnPt2", "space_group": "I4/mmm", "property": "orbital make-up of the electronic states", "method": {"name": "r²SCAN, with Löwdin's projections of the states", "program": "our DFT code", "known_error": "In our tests on 61 crystals, our DFT code and VASP agreed within 0.05 eV on a centre and 1 point on a share nine times in ten, but another choice of orbitals often changes a share by 10 to 60% of itself, and typically moves a centre by 0.1 eV, or by 0.3 for an early metal's d and 0.7 for a metal's p."}, "notes": ["Our DFT code projects the states on free atoms' orbitals, made orthogonal by Löwdin's method, and our own script averages over energy, so counts and shares are approximate.", "A shell's centre is the mean energy of the middle 80% of its filled states, over all its element's atoms, and its marks are the means around their 10% and 90% points. Its count includes its share of the bonds, so a formally empty shell has one too.", "Energies are from the Fermi level, and states are counted down to −12 eV, or −17 for Zr 4d. A shell may have gaps between its marks, so its centre is a mean and needn't be a level. Weight in a distant band can pull a mark far out, and the centre too.", "Densities of states are of both spins, and are converged to about 5%, except beside narrow peaks and in dips. Those at the Fermi level are averaged over about 0.1 eV, so beside a steep edge they take in its tail.", "The rest of the states lies in shells that aren't named, such as most elements' outer s, or in no orbital, as between the atoms. Most metals' empty p shells aren't projected on, so their neighbours' counts and shares take in part of that weight.", "These states are calculated without spin–orbit coupling, which would split Pt 5d.", "The remaining notes are on the crystal's structure and ground state.", "r²SCAN can give a metal moments that are too large, or that the real one lacks, and can choose the wrong order."], "values": {"filled_shells": {"Zr 4d": {"electrons_per_atom": 3.1, "centre_eV": -3.24, "lower_mark_eV": -6.0, "upper_mark_eV": -0.5}, "Mn 3d": {"electrons_per_atom": 5.4, "centre_eV": -3.55, "lower_mark_eV": -5.4, "upper_mark_eV": -1.7}, "Pt 5d": {"electrons_per_atom": 9.0, "centre_eV": -4.04, "lower_mark_eV": -5.7, "upper_mark_eV": -2.2}}, "states_at_the_fermi_level_per_eV_per_atom": 0.26, "mean_states_per_eV_per_atom_in_ranges_from_the_fermi_level": {"−1.5 to 0 eV": 0.45, "−0.3 to 0 eV": 0.37, "0 to 0.3 eV": 0.46, "0 to 1.5 eV": 0.86}, "shares_at_the_fermi_level_percent": {"Zr 4d": 34, "Pt 5d": 27, "Mn 3d": 25, "the rest": 14}, "states_at_the_fermi_level_per_eV_per_atom_of_its_element": {"Zr 4d": 0.35, "Mn 3d": 0.26, "Pt 5d": 0.14}}, "structure": {"cell": {"a": 4.124, "c": 7.765}, "sites": [["Zr", "2a", 0, 0, 0], ["Mn", "2b", 0, 0, 0.5], ["Pt", "4d", 0, 0.5, 0.25]], "relaxed_in": "r²SCAN", "starting_structure": "a calculated one from the Alexandria database"}, "ground_state": {"method": "r²SCAN", "program": "our DFT code", "energy_above_hull_meV_per_atom": 74, "magnetic_order": "antiferromagnetic"}, "notes_on_the_results": {"notes": ["Within 1.5 eV of the Fermi level the density of states, per eV and atom and averaged over about 0.1 eV, is highest (1.14) at +0.95 eV. Within 1.5 eV of the Fermi level it is lowest (0.25) at −0.05 eV."]}, "run_times": {"this_property": ["Our DFT code, r²SCAN single point with density of states (8 atoms, 405 k-points, 2,304-point k-mesh for the density of states, spin-polarised): 30 s on 16 vCPUs (Intel Xeon)."]}}